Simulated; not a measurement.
{"formula": "CaAgAuSn", "space_group": "F-43m", "property": "plasma frequency and Fermi velocity", "method": {"name": "r²SCAN", "program": "The DFT code and BoltzTraP2 26.3.1", "known_error": "In our tests on 28 metals, its plasma frequencies missed the measured ones by 13% in the median and were mostly too high, most of all in the magnets Fe and FeSn, at 1.7 and 2.6 times the measured."}, "notes": ["BoltzTraP2 interpolated the bands from 220 irreducible k-points. The sums over the Fermi surface are at 300 K, without spin–orbit coupling. The plasma frequency is Drude's, unscreened. All electrons are taken to have one mean free path λ, which isn't calculated. Correlations that make electrons heavier are left out."], "values": {"plasma_frequency_eV": 5.69, "rms_fermi_velocity_1e5_m_per_s": 10.1, "resistivity_times_mean_free_path_1e-16_ohm_m2": 15.8}, "structure": {"cell": {"a": 7.001}, "sites": [["Ca", "4a", 0, 0, 0], ["Ag", "4c", 0.25, 0.25, 0.25], ["Au", "4d", 0.75, 0.75, 0.75], ["Sn", "4b", 0.5, 0.5, 0.5]], "relaxed_in": "r²SCAN", "starting_structure": "a calculated one from the Open Quantum Materials Database"}, "ground_state": {"method": "r²SCAN", "program": "dft", "energy_above_hull_meV_per_atom": 137, "magnetic_order": "none"}, "notes_on_the_results": {"notes": ["On their own k-mesh, these sums have 0.26 states per eV and atom at the Fermi level."]}, "run_times": {"this_property": ["r²SCAN single point with band energies, 5 runs (4 atoms, 8×8×8 k-mesh): from 9 s (bands at 45 k-points) to 28 s (bands at 320 k-points) on 4 vCPUs (Intel Xeon), summing to 92 s.", "BoltzTraP2, band interpolation and Boltzmann transport, 3 runs (4 atoms, 4 bands): from 9 s (84 irreducible k-points) to 10 s (45 irreducible k-points) on 4 vCPUs (AMD EPYC), summing to 28 s.", "Together these used 8.0 vCPU-minutes."]}}